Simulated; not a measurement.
{"formula": "Cr2FeC2", "space_group": "Cmcm", "property": "Bader charges", "method": {"name": "r²SCAN, with Bader's analysis of the density", "program": "our DFT code", "known_error": "In our tests on over 100 crystals, our DFT code's and VASP's mean charges of an element differed by 0.01 e in the median, and by about 0.3 e at most, in perchlorates, where our DFT code's match a calculation with all the electrons."}, "notes": ["A Bader charge is not an oxidation state: in a salt it's usually smaller, and in an alloy it also counts how the atoms share the space.", "Our own script averages the atoms' charges, and gives any maximum of the density on a bond between two like atoms of a non-metal or metalloid to those atoms.", "Electrons between the atoms, as in an electride, count as an atom's unless the density has a maximum there.", "The remaining notes are on the crystal's structure and ground state.", "r²SCAN puts the magnetic metals Cr, Fe and Co too low in energy beside many of their compounds, so one that has been made can seem unstable, most of all where that element is among its competing phases.", "r²SCAN can give a metal moments that are too large, or that the real one lacks, and can choose the wrong order."], "values": {"mean_charges_e": {"Cr": 1.04, "Fe": 0.74, "C": -1.42}, "mean_basin_volumes_Å3": {"Cr": 8.6, "Fe": 9.0, "C": 9.4}}, "structure": {"cell": {"a": 2.778, "b": 9.083, "c": 7.133}, "sites": [["Cr", "8f", 0, 0.3582, 0.0725], ["Fe", "4c", 0, 0.0969, 0.25], ["C", "4a", 0, 0, 0], ["C", "4c", 0, 0.7483, 0.25]], "relaxed_in": "r²SCAN", "starting_structure": "a calculated one from the Alexandria database"}, "ground_state": {"method": "r²SCAN", "program": "our DFT code", "energy_above_hull_meV_per_atom": 149, "magnetic_order": "antiferromagnetic"}, "run_times": {"this_property": ["Our DFT code, r²SCAN single point with Bader charges (20 atoms, 480 k-points, spin-polarised): 52 s on 16 vCPUs (AMD EPYC)."]}}